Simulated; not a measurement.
{"formula": "InGa3As4", "space_group": "P-43m", "property": "point defect", "of": {"defect": "Mg on In's site"}, "method": {"name": "HSE06 supercell at one k-point, with the atoms held where r²SCAN+rVV10 left them after a search in PBEsol, and corrected for its size", "program": "VASP 6.6.1, with our DFT code for the band gap and the permittivities, and pydefect 0.10.1 for the correction", "known_error": "Only two deep acceptors' levels were checked, which were 0.06 and 0.13 eV deeper than measured."}, "notes": ["Charges from +1 to −1 were calculated, in a supercell of 48 atoms whose images lie 10.0 Å apart. There, at one mean-value k-point, away from Γ, VASP relaxed six defect structures with PBEsol, and then, with r²SCAN+rVV10, the best at each charge that the defect held. A relaxation stops, often at its first step in the second functional, once it is predicted to gain under 4 meV more in the first or 8 meV in the second, and that gain is counted. One that runs out of steps may have up to 50 meV left. The size correction (after Kumagai and Oba) uses a static permittivity of 14.3.", "Only the nearest neighbours are listed, so longer bonds may be left out.", "A shallow level's depth isn't the hybrid's own, since the model takes its mass and permittivity from the study in r²SCAN."], "caution": "Some of these results are doubtful; see the notes after them.", "values": {"host_band_gap_eV": 1.0, "stable_charges": [0, -1], "transition_levels": [{"charges": "0/-1", "above_valence_band_eV": 0.03, "below_conduction_band_eV": 0.97, "kind": "shallow acceptor"}]}, "structure": {"cell": {"a": 5.757}, "sites": [["In", "1a", 0, 0, 0], ["Ga", "3c", 0, 0.5, 0.5], ["As", "4e", 0.2596, 0.2596, 0.2596]], "relaxed_in": "r²SCAN+rVV10", "starting_structure": "an ordered model of a disordered alloy, made by putting other elements into a structure from the Materials Project or the Crystallography Open Database and relaxing it with the learned potential PET-OMat"}, "ground_state": {"method": "r²SCAN+rVV10", "program": "our DFT code", "energy_above_hull_meV_per_atom": 20, "magnetic_order": "none"}, "notes_on_the_results": {"notes": ["VASP then ran HSE06 on two of the defect's structures and on the perfect cell, with the atoms held. Those are the states that were stable in r²SCAN or might become so, and the hybrid hasn't tested any other charge. The valence-band top is the perfect cell's highest level, moved by r²SCAN's step from its k-point to the true top, and the gap of 1.0 eV is HSE06's by our DFT code.", "As the Fermi level rises through the gap, the defect's charge goes from 0 to −1. (0/−1) is shallow: no deeper state of its hole was found, and a hydrogen-like model with a calculated band mass of 0.43 free-electron masses binds it by roughly 0.029 eV. No positive state was found to be stable in the gap.", "Counting from the valence-band top, the study from r²SCAN+rVV10's energies, in the same gap, has (0/−1) shallow, about 0.029 eV from the valence-band top by a hydrogen-like model.", "At a charge of −1, it has 4 As at 2.52 Å, where In had 4 As at 2.59 Å.", "In HSE06 some of the charge is in a band at a charge of 0, so that state is left out.", "These further numbers aren't settled. A state at a charge of 0 isn't counted, since some of the charge is in a band. If it is counted, then by HSE06's own states, at 0 and −1, (0/−1) lies 0.30 eV inside the valence band. The energy of so spread a hole depends on the cell. At its one k-point, the perfect crystal's highest filled level lies 0.65 eV below the valence-band top, and the hole gains up to 0.11 eV by exchange with itself.", "The remaining notes are on the crystal's structure and ground state.", "At its size, the gap in r²SCAN+rVV10 is typically 20 to 40% too narrow, by our tests, and can be under half the real one."]}, "run_times": {"this_property": ["Our DFT code, r²SCAN single point, 2 runs (8 atoms): 5 s (54 k-points) and 7 s (256 k-points) on 4 vCPUs (AMD EPYC).", "Our DFT code, r²SCAN single point with band energies, 3 runs (8 atoms): from 5 s (128 k-points, bands at 2 k-points) to 11 s (128 k-points, bands at 48 k-points) on 4 vCPUs (AMD EPYC), summing to 21 s.", "Our DFT code, HSE06 single point with band energies (8 atoms, 5×5×5 k-mesh, bands at 1 k-point): 36 s on 16 vCPUs (AMD EPYC).", "Our DFT code, r²SCAN DFPT Γ-point phonons, permittivity and Born charges with their ground state (8 atoms, 256 k-points, 256-point k-mesh for the density and further k-points of its own for the field's response): 33 s on 16 vCPUs (AMD EPYC).", "pydefect, finite-size charge corrections, 6 runs: 2 to 3 s each on 4 vCPUs (AMD EPYC), summing to 15 s.", "Its runs, timed or not, include those on the perfect crystal, and the semilocal search for the defect's structures."]}}